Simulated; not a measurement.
{"subject": "Si₃Ge with As on 2.08% of the Ge sites (2.5×10²⁰ cm⁻³)", "series": ["Dopants on 2.08% of the Ge sites of Si₃Ge (2.5×10²⁰ cm⁻³)", "As on Ge in Si₃Ge"], "host": {"name": "Si₃Ge", "space_group": "P-4m2", "conventional_vectors_ang": {"a": [0.0, -3.886, 0.0], "b": [3.886, 0.0, 0.0], "c": [0.0, 0.0, 5.493]}, "about": "Its lattice was relaxed beforehand in our DFT code, with r²SCAN. It's an ordered model of an alloy whose real crystals are usually disordered.", "conduction_edge_at": "M", "valence_edge_at": "Γ"}, "cell": {"about": "One neutral dopant in a periodic cell with the undoped lattice, so the dopants form an ordered array, all of them substitutional, with no pairs, clusters or compensating defects. It doesn't show whether so much can be dissolved, or how much of it would be active in a real sample. In particular, one neutral dopant can't form a negative DX centre by taking another's electron.", "formula": "Ge47Si144As", "nearest_dopants_apart_ang": 15.5, "vectors_ang": [[15.542, 0.0, 0.0], [0.0, 15.542, 0.0], [0.0, 0.0, 16.478]]}, "structure": {"method": "r²SCAN in VASP 6.6.1 (our patched build), on a k-mesh of 3×3×3, through Γ, with our own optimiser. PBEsol first relaxed 6 starts with no symmetry in a cell of 64 atoms: the dopant on its site, with its neighbours moved out or in, with a bond broken in either of two ways, and shaken. r²SCAN then relaxed the lowest few there, each with the symmetry that it nearly had, and the best once more with no symmetry and a bond stretched. The lowest, and up to three others that might be lower at this concentration, were then relaxed in this cell. A form with less symmetry is taken only if it's lower by about 0.03 eV. In r²SCAN, a dopant whose valence differs from the replaced atom's began with a moment, and unless one is given lost it, or was lower without it. A hybrid's own relaxation, which wasn't run, might trap a carrier that this leaves free.", "site": "Ge site, beside 4 Si", "point_group": "-42m", "keeps_the_site's_symmetry": true, "dopant's_move_ang": 0.0, "bonds_ang": ["Si 2.431", "Si 2.431", "Si 2.431", "Si 2.431"], "the_replaced_atom's_bonds_ang": ["Si 2.396", "Si 2.396", "Si 2.396", "Si 2.396"], "atoms_near_the_dopant_ang": ["As 0.000 0.000 0.000", "Si 0.000 1.971 1.423", "Si 1.971 0.000 -1.423", "Si 0.000 -1.971 1.423", "Si -1.971 0.000 -1.423", "Si 1.956 1.934 2.748", "Si 1.934 1.956 -2.748", "Si 1.956 -1.934 2.748", "Si 1.934 -1.956 -2.748", "Si -1.956 1.934 2.748", "Si -1.934 1.956 -2.748", "Si -1.956 -1.934 2.748", "Si -1.934 -1.956 -2.748", "Ge 0.000 3.891 -0.017", "Ge 0.000 -3.891 -0.017", "Ge 3.891 0.000 0.017", "Ge -3.891 0.000 0.017"]}, "lattice_strain": {"no_result": "It's left out, as this cell's k-mesh is too coarse. "}, "bands": {"method": "Each method is a self-consistent run in VASP 6.6.1 (our patched build) on the structure above, with a Gaussian smearing of 0.08 eV and no spin–orbit coupling. Our own script unfolds its orbitals by projecting them on the host's Bloch states. A doped cell's band edge is where most of the weight of the host's edge state has gone, so the dopant's own states may lie in the gap beyond it. Where the dopant splits degenerate states, an edge or valley is the mean of those that fold onto one k-point of the cell. Changes are from the same cell with no dopant, and an edge's own shift is against the mean potential at the cores of the host's atoms beyond the dopant's neighbours. A share on an atom is that of the weight within all the atoms' spheres. Carriers count as free where over half of their orbital (or 35%, if that gives a whole number of them) lies on the host's few states nearest the edge, or nearly all on its nearest dozen, and the edge itself holds some. Two filled orbitals that share one such state evenly count as one. The plane waves reach 330 eV, with the PAW files As_GW, Ge_GW and Si_GW. The undoped host's Fermi surface for that many carriers comes from fine k-meshes of its primitive cell, in the same method, at 0 K, and gives the rigid bands' values. The unfolded band's shift and slope at 2 pairs of k-points then give the values with the dopant, and those with the same carriers in a uniform background in its place. Those points lie away from the array's Bragg planes, on HSE06's surface for the nearest of 0.5, 1, 2 or 3 carriers in the cell. An ordered array also slows an orbital just by mixing in the host's states that it folds nearby, as a random alloy wouldn't. So the slope is divided by that which the same mixture of up to 14 of the nearest would have in the rigid bands. The Fermi level and the edges keep the array's repulsion between those states, except among nearly level ones, whose mean is taken. The optical mass is ne²/ε₀ωp², with ωp unscreened, so a measured plasma edge lies lower by about √ε∞. It has no enhancement by phonons. None of these functionals has the carriers' dynamical screening, which narrows a real doped crystal's gap, and only the hybrid has part of their exchange. The array folds host states near the conduction edge onto each other, and the dopant's self-consistent potential mixes them. The scattering potential is the root-mean-square matrix element between those that first become nearly level, about 0.18 eV from the edge and 0.38 Å⁻¹ apart, times the cell's volume. Where a second band is nearly level at the same wavevector, the mean includes the element with it too, which may be zero by symmetry. In the Born approximation the rate of scattering between them goes as its square. It isn't a mobility, and says nothing of scattering between other states. It's left out where the dopant mixes them strongly with further levels.", "known_error": "The masses missed our check against measured plasma energies: for 10 pairs of host and dopant, HSE06's median error was 32%, and the meta-GGAs' 19 to 34%. In HSE06, Mo in In₂O₃ got no mass, and counts as a miss. P in Ge was within 1%, Sn in In₂O₃ about 10% too light, C in GaAs 45% too heavy, and Nb in SrTiO₃ 65% too light. Two labs' masses for Al in ZnO themselves differ by a factor of 1.8. The rise of the absorption edge, or of the Fermi level over the valence edge, missed our check: for 10 donors in oxides and GaN, HSE06's was always above the measured one, by a median of 0.24 eV, or 82%, and the meta-GGAs' by 0.23 to 0.29 eV. It had the right order in 39 of the 41 pairs of one lab's samples that differ by over 0.05 eV. The gap's narrowing by carriers missed our check: for Si in β-Ga₂O₃ and Zn in GaAs, HSE06 gave only about 12% of that inferred from measurements, and the meta-GGAs about 5%. In our tests on F in ZnO and Al in Si, a cutoff of 620 eV with finer grids moved the meta-GGAs' change of gap, Fermi level and mass by at most 1%. For Al in 54 atoms of Si, a finer k-mesh moved HSE06's by 3%, 1% and under 1%. The array's shape matters. For 147 dopants in two shapes of cell, scaled to one concentration, r²SCAN's change of gap differed by a median of 0.012 eV (28% of it), and for one in ten by over 0.04 eV, or more than its own size. Between two shapes of cell, for 120 donors and acceptors in r²SCAN, the dopant's effect on the Fermi level differed by a median of 0.006 eV (2% of its depth), and for one in ten by over 0.04 eV (9%). Its effect on the mass differed by under 4% of the mass for nine in ten. ", "r²SCAN, a meta-GGA": {"k_mesh": "3×3×3, through Γ", "spin": "It was run without spin.", "outcome": "Each dopant gives 1 free electron to the host's conduction band, or 2.5×10²⁰ cm⁻³.", "undoped_gap_eV": 0.553, "gap_change_eV": -0.037, "conduction_edge": {"shift_eV": -0.053, "weight_kept_percent": 96, "on_the_dopant_percent": 2.8}, "valence_edge": {"shift_eV": -0.015, "weight_kept_percent": 98, "on_the_dopant_percent": 0.3}, "next_valleys": [{"band": "conduction", "at": "0.33 of the way from Γ to Z", "from_the_edge_when_undoped_eV": 0.189, "change_eV": 0.019}], "free_electrons": {"with_the_dopant": {"fermi_level_above_the_conduction_edge_eV": 0.253, "fermi_level_above_the_valence_edge_eV": 0.769, "optical_mass_in_electron_masses": 0.436, "unscreened_plasma_energy_eV": 0.891}, "undoped_in_a_uniform_background": {"gap_change_eV": 0.0, "fermi_level_above_the_conduction_edge_eV": 0.252, "optical_mass_in_electron_masses": 0.434, "unscreened_plasma_energy_eV": 0.893}, "undoped_with_rigid_bands": {"fermi_level_above_the_conduction_edge_eV": 0.253, "optical_mass_in_electron_masses": 0.434, "optical_mass_by_axis": {"across c": 0.519, "along c": 0.327}, "unscreened_plasma_energy_eV": 0.893, "states_at_the_fermi_level_per_eV_cm3": 2.5e+21}, "rigid_bands'_change_with_spin_orbit_coupling": {"fermi_level's_depth_eV": 0.0, "optical_mass_percent": 0}}, "band_at_the_fermi_surface": {"slope_over_the_undoped_band's": 1.0, "at_each_pair_of_k_points": [1.0, 0.99], "with_only_the_seven_nearest_put_down_to_the_array": 0.98, "with_the_array's_own_slowing": 0.96, "weight_kept_percent": 94, "on_the_dopant_percent": 3.2, "mostly_in_its_shell": "s", "on_the_replaced_atom_when_undoped_percent": 0.9}, "scattering_potential_for_electrons_eV_ang3": 75.0}, "TASK, a meta-GGA made for band gaps": {"k_mesh": "3×3×3, through Γ", "spin": "It was run without spin.", "outcome": "Each dopant gives 1 free electron to the host's conduction band, or 2.5×10²⁰ cm⁻³.", "undoped_gap_eV": 0.756, "gap_change_eV": -0.05, "conduction_edge": {"shift_eV": -0.067, "weight_kept_percent": 96, "on_the_dopant_percent": 2.7}, "valence_edge": {"shift_eV": -0.017, "weight_kept_percent": 99, "on_the_dopant_percent": 0.4}, "next_valleys": [{"band": "conduction", "at": "0.33 of the way from Γ to Z", "from_the_edge_when_undoped_eV": 0.254, "change_eV": 0.026}], "free_electrons": {"with_the_dopant": {"fermi_level_above_the_conduction_edge_eV": 0.296, "fermi_level_above_the_valence_edge_eV": 1.003, "optical_mass_in_electron_masses": 0.447, "unscreened_plasma_energy_eV": 0.88}, "undoped_in_a_uniform_background": {"gap_change_eV": -0.01, "fermi_level_above_the_conduction_edge_eV": 0.299, "optical_mass_in_electron_masses": 0.445, "unscreened_plasma_energy_eV": 0.882}, "undoped_with_rigid_bands": {"fermi_level_above_the_conduction_edge_eV": 0.297, "optical_mass_in_electron_masses": 0.447, "optical_mass_by_axis": {"across c": 0.557, "along c": 0.321}, "unscreened_plasma_energy_eV": 0.88, "states_at_the_fermi_level_per_eV_cm3": 2.2e+21}}, "band_at_the_fermi_surface": {"slope_over_the_undoped_band's": 1.0, "at_each_pair_of_k_points": [1.01, 0.99], "with_only_the_seven_nearest_put_down_to_the_array": 0.98, "with_the_array's_own_slowing": 0.96, "weight_kept_percent": 93, "on_the_dopant_percent": 3.3, "mostly_in_its_shell": "s", "on_the_replaced_atom_when_undoped_percent": 0.9}, "scattering_potential_for_electrons_eV_ang3": 97.0}, "LAK, a meta-GGA made for gaps and bonding": {"k_mesh": "3×3×3, through Γ", "spin": "It was run without spin.", "outcome": "Each dopant gives 1 free electron to the host's conduction band, or 2.5×10²⁰ cm⁻³.", "undoped_gap_eV": 0.929, "gap_change_eV": -0.043, "conduction_edge": {"shift_eV": -0.058, "weight_kept_percent": 94, "on_the_dopant_percent": 3.5}, "valence_edge": {"shift_eV": -0.015, "weight_kept_percent": 98, "on_the_dopant_percent": 0.3}, "next_valleys": [{"band": "conduction", "at": "0.33 of the way from Γ to Z", "from_the_edge_when_undoped_eV": 0.156, "change_eV": 0.021}], "free_electrons": {"with_the_dopant": {"fermi_level_above_the_conduction_edge_eV": 0.225, "fermi_level_above_the_valence_edge_eV": 1.111, "optical_mass_in_electron_masses": 0.454, "unscreened_plasma_energy_eV": 0.874}, "undoped_in_a_uniform_background": {"gap_change_eV": 0.002, "fermi_level_above_the_conduction_edge_eV": 0.225, "optical_mass_in_electron_masses": 0.449, "unscreened_plasma_energy_eV": 0.878}, "undoped_with_rigid_bands": {"fermi_level_above_the_conduction_edge_eV": 0.226, "optical_mass_in_electron_masses": 0.448, "optical_mass_by_axis": {"across c": 0.513, "along c": 0.358}, "unscreened_plasma_energy_eV": 0.879, "states_at_the_fermi_level_per_eV_cm3": 2.7e+21}}, "band_at_the_fermi_surface": {"slope_over_the_undoped_band's": 0.99, "at_each_pair_of_k_points": [1.0, 0.98], "with_only_the_seven_nearest_put_down_to_the_array": 0.97, "with_the_array's_own_slowing": 0.94, "weight_kept_percent": 91, "on_the_dopant_percent": 4.0, "mostly_in_its_shell": "s", "on_the_replaced_atom_when_undoped_percent": 0.9}, "scattering_potential_for_electrons_eV_ang3": 81.0}, "no_result": {"HSE06": "It wasn't run in this cell."}, "agreement": "The methods agree on the number of free carriers. At the undoped lattice the gap narrows in r²SCAN, TASK and LAK. Against the rigid bands', the optical mass changes by no more than 8% in r²SCAN, TASK and LAK."}, "run_times": ["PBEsol relaxation of a doped cell in VASP, 6 runs (64 atoms): 166 to 451 s each on 8 vCPUs (AMD EPYC, Intel Xeon).", "r²SCAN relaxation of a doped cell in VASP (64 atoms): 679 s on 16 vCPUs (AMD EPYC).", "r²SCAN relaxation of a doped cell in VASP, 2 runs (64 to 192 atoms): 820 to 1,813 s each on 32 vCPUs (AMD EPYC, Intel Xeon).", "r²SCAN bands of the doped cell in VASP (192 atoms): 4,199 s on 32 vCPUs (AMD EPYC).", "r²SCAN bands of the undoped cell in VASP (192 atoms): 1,219 s on 32 vCPUs (AMD EPYC).", "r²SCAN bands of the undoped cell with carriers in a uniform background in VASP (192 atoms): 1,813 s on 32 vCPUs (Intel Xeon).", "TASK bands of the doped cell in VASP (192 atoms): 1,814 s on 32 vCPUs (Intel Xeon).", "TASK bands of the undoped cell in VASP (192 atoms): 1,867 s on 32 vCPUs (Intel Xeon).", "TASK bands of the undoped cell with carriers in a uniform background in VASP (192 atoms): 1,649 s on 32 vCPUs (AMD EPYC).", "LAK bands of the doped cell in VASP (192 atoms): 1,679 s on 32 vCPUs (Intel Xeon).", "LAK bands of the undoped cell in VASP (192 atoms): 1,944 s on 32 vCPUs (AMD EPYC).", "LAK bands of the undoped cell with carriers in a uniform background in VASP (192 atoms): 1,388 s on 32 vCPUs (Intel Xeon).", "r²SCAN stress of the doped cell in VASP (192 atoms): 6,535 s on 32 vCPUs (AMD EPYC).", "r²SCAN stress of the undoped cell in VASP (192 atoms): 2,603 s on 32 vCPUs (AMD EPYC)."]}